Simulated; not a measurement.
{"formula": "Ag2CdSiSe4", "space_group": "I-42m", "property": "point defect", "of": {"defect": "Ag on Cd's site"}, "method": {"name": "HSE06 supercell at one k-point, with the atoms held where r²SCAN+rVV10 left them after a search in PBEsol, and corrected for its size", "program": "VASP 6.6.1, with our DFT code for the band gap and the permittivities, and pydefect 0.10.1 for the correction", "known_error": "This sort of defect wasn't checked systematically, but donors' levels deeper than 0.1 eV were 0.3 eV from measured ones on average, and anion vacancies' 0.5 eV."}, "notes": ["Charges from +3 to −3 were calculated, in a supercell of 48 atoms whose images lie 11.0 Å apart. There, at one mean-value k-point, away from Γ, VASP relaxed 21 defect structures with PBEsol, and then, with r²SCAN+rVV10, the best at each charge that the defect held. A relaxation stops, often at its first step in the second functional, once it is predicted to gain under 4 meV more in the first or 8 meV in the second, and that gain is counted. One that runs out of steps may have up to 50 meV left. The size correction (after Kumagai and Oba) uses a static permittivity of 9.1 to 10.7 by axis.", "Where Ag has a partly filled d or f shell, its levels are less sure, since its structures and spins come from semilocal functionals, and a hybrid too can misplace such a shell.", "Only the nearest neighbours are listed, so longer bonds may be left out.", "The remaining notes are on the crystal's structure and ground state.", "Another structure of this formula, one from our own calculations in space group I-4, lies 12 meV per atom below the crystal.", "r²SCAN+rVV10 puts Cu's and Ag's filled d levels too high, so such a compound's gap is typically 0.6 to 1.1 eV too narrow, and can close."], "caution": "Some of these results are doubtful; see the notes after them.", "values": {"host_band_gap_eV": 1.4, "stable_charges": [0, -1], "transition_levels": [{"charges": "0/-1", "above_valence_band_eV": null, "below_conduction_band_eV": null}]}, "structure": {"cell": {"a": 5.805, "c": 12.01}, "sites": [["Ag", "4d", 0, 0.5, 0.25], ["Cd", "2a", 0, 0, 0], ["Si", "2b", 0, 0, 0.5], ["Se", "8i", 0.2217, 0.2217, 0.3846]], "relaxed_in": "r²SCAN+rVV10", "starting_structure": "a calculated one, made by putting other elements into a structure from the Materials Project or the Crystallography Open Database and relaxing it with the learned potential PET-OMat"}, "ground_state": {"method": "r²SCAN+rVV10", "program": "our DFT code", "energy_above_hull_meV_per_atom": 30, "magnetic_order": "none"}, "notes_on_the_results": {"notes": ["VASP then ran HSE06 on three of the defect's structures and on the perfect cell, with the atoms held. Those are the states that were stable in r²SCAN or might become so, with any other spin that lay lowest in PBEsol but that neither of the two could hold, and the hybrid hasn't tested any other charge. The valence-band top is the perfect cell's highest level, moved by r²SCAN's step from its k-point to the true top, and the gap of 1.4 eV is HSE06's by our DFT code.", "A carrier that is widely spread in r²SCAN isn't shown to be localised in the hybrid. In so small a cell its exchange with itself and the size correction then make its level too deep, so that isn't settled. In our tests such acceptors came out 0.15 to 0.35 eV deeper than measured.", "As the Fermi level rises through the gap, the defect's charge goes from 0 to −1. (0/−1) isn't settled, and came out 0.16 eV above the valence-band top and 1.24 eV below the conduction-band bottom. No positive state was found to be stable in the gap (though the crossing (+1/0) lies only 0.18 eV inside the valence band).", "Counting from the valence-band top, the study from r²SCAN+rVV10's energies, in the same gap, has (0/−1) shallow, about 0.1 eV from the valence-band top by a hydrogen-like model. Not all of that study's levels are settled.", "At a charge of −1, it has 4 Se at 2.64 Å, where Cd had 4 Se at 2.67 Å. At a charge of 0, with one unpaired electron and 49% of the atoms' spin on five Se and one Ag, it has 4 Se at 2.61 to 2.64 Å, where Cd had 4 Se at 2.67 Å."]}, "run_times": {"this_property": ["Our DFT code, r²SCAN single point, 2 runs (8 atoms): 8 s (200 k-points) and 9 s (75 k-points) on 4 vCPUs.", "Our DFT code, r²SCAN single point with band energies, 3 runs (8 atoms): from 7 s (5×5×5 k-mesh, bands at 4 k-points) to 16 s (147 k-points, bands at 71 k-points) on 4 vCPUs, summing to 34 s.", "Our DFT code, HSE06 single point with band energies (8 atoms, 75 k-points, bands at 2 k-points): 79 s on 16 vCPUs (Intel Xeon).", "Our DFT code, r²SCAN DFPT Γ-point phonons, permittivity and Born charges with their ground state (8 atoms, 147 k-points, 8×8×8 k-mesh for the density and further k-points of its own for the field's response): 8.8 min on 4 vCPUs (Intel Xeon Platinum 8259CL).", "pydefect, finite-size charge corrections, 26 runs: 2 to 5 s each on 4 vCPUs, summing to 76 s.", "Its runs, timed or not, include those on the perfect crystal, and the semilocal search for the defect's structures."]}}